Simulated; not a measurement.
{"series": "Core levels after adsorption of compounds of Sn on hydroxylated α-Al₂O₃(0001), with 15.3 bridging OH per nm²", "what_changes": "the ligands", "about": "These values are gathered from the members' own records, and the series may have further members that aren't given here. A pair of members is compared in the methods that have both. The methods disagree on it if two put it in opposite orders, each by more than any stated margin, and it's otherwise too close to tell if one is within that margin. Signs are counted likewise. A percentage is null where the mean size is within the margin. Agreement between methods doesn't show that they're right.", "quantities": [{"quantity": "Sn 3d5/2 binding energy from the clean face's vacuum level, in eV", "methods_and_checks": ["Plane-wave PAW DFT in VASP 6.6.1, as the difference of total energies with and without a core hole, corrected on a surface for the hole's periodic images. Each functional takes the same structure, which r²SCAN+rVV10 in our DFT code relaxed, mostly from a learned potential's proposal. Each element's binding energies are tied to one measured line, so the functionals' agreement on their size shows little, and it's their changes between members that test them. The runs have a frozen core, and on our test molecules r²SCAN's 2p shifts of Al, Si, P and S were on average 6 to 7% larger than all-electron PySCF's, by up to 0.6 eV, and some metals' were off by as large a share or more. A small shift whose initial- and final-state parts nearly cancel can be off by a larger one. A member with unlike atoms of an element gives the sort that its note names. Unless the quantity names an element, that atom can be of another element from one member to the next, as the one that binds comes first. Outside metals each face has its own zero, its vacuum level, so a change of binding energy between faces includes that of their potentials, and spectra wouldn't show it as it stands. Members can differ in their site and coverage, and their own records have the known errors."], "members": [{"member": "SnCl2", "note": "3d5/2 of Sn in SnCl2, bonded to 2 Cl, and to O of the surface; its sort is unchecked against measurements", "r²SCAN": 490.88, "HSE06": 490.99, "PBEsol": 490.68}, {"member": "SnF4", "note": "3d5/2 of Sn in SnF4, bonded to 4 F, and to 2 O of the surface; its sort is unchecked against measurements", "r²SCAN": 491.21, "HSE06": 491.36, "PBEsol": 490.95}, {"member": "SnCl4", "note": "3d5/2 of Sn in SnCl4, bonded to 4 Cl, and to 3 O of the surface; its own record has a doubt; its sort is unchecked against measurements. Its energy was slow to settle, probably as electrons drifted into a level that the hole pulls down, so every functional's value may include some or all of that transfer.", "r²SCAN": 491.72, "HSE06": 491.86, "PBEsol": 491.37}, {"member": "Sn(OMe)4", "note": "3d5/2 of Sn in Sn(OMe)4, bonded to 4 O, and to O of the surface; its sort is unchecked against measurements", "r²SCAN": 491.42, "HSE06": 491.58, "PBEsol": 491.19}], "agreement": {"margin": 0.1, "all methods": {"on_each_member's_sign": {"agree": 4, "disagree": 0}, "on_each_pair's_order": {"agree": 6, "disagree": 0}}, "HSE06 against r²SCAN": {"on_each_member's_sign": {"agree": 4, "disagree": 0}, "on_each_pair's_order": {"agree": 6, "disagree": 0}, "mean_difference": 0.14, "mean_absolute_difference_as_percent_of_the_mean_size": 0.0, "mean_absolute_difference_in_changes_between_members_as_percent_of_their_mean_size": 5.9}, "PBEsol against r²SCAN": {"on_each_member's_sign": {"agree": 4, "disagree": 0}, "on_each_pair's_order": {"agree": 6, "disagree": 0}, "mean_difference": -0.26, "mean_absolute_difference_as_percent_of_the_mean_size": 0.1, "mean_absolute_difference_in_changes_between_members_as_percent_of_their_mean_size": 17.6}}}, {"quantity": "shift of the named atom's line from the free molecule's, in eV", "methods_and_checks": ["Plane-wave PAW DFT in VASP 6.6.1, as the difference of total energies with and without a core hole, corrected on a surface for the hole's periodic images. Each functional takes the same structure, which r²SCAN+rVV10 in our DFT code relaxed, mostly from a learned potential's proposal. Each element's binding energies are tied to one measured line, so the functionals' agreement on their size shows little, and it's their changes between members that test them. The runs have a frozen core, and on our test molecules r²SCAN's 2p shifts of Al, Si, P and S were on average 6 to 7% larger than all-electron PySCF's, by up to 0.6 eV, and some metals' were off by as large a share or more. A small shift whose initial- and final-state parts nearly cancel can be off by a larger one. A member with unlike atoms of an element gives the sort that its note names. Unless the quantity names an element, that atom can be of another element from one member to the next, as the one that binds comes first. Outside metals each face has its own zero, its vacuum level, so a change of binding energy between faces includes that of their potentials, and spectra wouldn't show it as it stands. Members can differ in their site and coverage, and their own records have the known errors."], "members": [{"member": "SnCl2", "note": "3d5/2 of Sn in SnCl2, bonded to 2 Cl, and to O of the surface; counted from free SnCl2's Sn bonded to 2 Cl; its sort is unchecked against measurements", "r²SCAN": -3.34, "HSE06": -3.35, "PBEsol": -3.37}, {"member": "SnF4", "note": "3d5/2 of Sn in SnF4, bonded to 4 F, and to 2 O of the surface; counted from free SnF4's Sn bonded to 4 F; its sort is unchecked against measurements", "r²SCAN": -4.91, "HSE06": -4.95, "PBEsol": -4.93}, {"member": "SnCl4", "note": "3d5/2 of Sn in SnCl4, bonded to 4 Cl, and to 3 O of the surface; counted from free SnCl4's Sn bonded to 4 Cl; its own record has a doubt; its sort is unchecked against measurements. Its energy was slow to settle, probably as electrons drifted into a level that the hole pulls down, so every functional's value may include some or all of that transfer.", "r²SCAN": -3.28, "HSE06": -3.2, "PBEsol": -3.35}, {"member": "Sn(OMe)4", "note": "3d5/2 of Sn in Sn(OMe)4, bonded to 4 O, and to O of the surface; counted from free Sn(OMe)4's Sn bonded to 4 O; its sort is unchecked against measurements", "r²SCAN": -1.42, "HSE06": -1.42, "PBEsol": -1.46}], "agreement": {"margin": 0.1, "all methods": {"on_each_member's_sign": {"agree": 4, "disagree": 0}, "on_each_pair's_order": {"agree": 5, "disagree": 0, "too_close_to_tell": 1}}, "HSE06 against r²SCAN": {"on_each_member's_sign": {"agree": 4, "disagree": 0}, "on_each_pair's_order": {"agree": 5, "disagree": 0, "too_close_to_tell": 1}, "mean_difference": 0.0075, "mean_absolute_difference_as_percent_of_the_mean_size": 1.0, "mean_absolute_difference_in_changes_between_members_as_percent_of_their_mean_size": 3.5}, "PBEsol against r²SCAN": {"on_each_member's_sign": {"agree": 4, "disagree": 0}, "on_each_pair's_order": {"agree": 5, "disagree": 0, "too_close_to_tell": 1}, "mean_difference": -0.04, "mean_absolute_difference_as_percent_of_the_mean_size": 1.2, "mean_absolute_difference_in_changes_between_members_as_percent_of_their_mean_size": 1.5}}}, {"quantity": "Cl 2p3/2 binding energy from the clean face's vacuum level, in eV", "methods_and_checks": ["Plane-wave PAW DFT in VASP 6.6.1, as the difference of total energies with and without a core hole, corrected on a surface for the hole's periodic images. Each functional takes the same structure, which r²SCAN+rVV10 in our DFT code relaxed, mostly from a learned potential's proposal. Each element's binding energies are tied to one measured line, so the functionals' agreement on their size shows little, and it's their changes between members that test them. The runs have a frozen core, and on our test molecules r²SCAN's 2p shifts of Al, Si, P and S were on average 6 to 7% larger than all-electron PySCF's, by up to 0.6 eV, and some metals' were off by as large a share or more. A small shift whose initial- and final-state parts nearly cancel can be off by a larger one. A member with unlike atoms of an element gives the sort that its note names. Unless the quantity names an element, that atom can be of another element from one member to the next, as the one that binds comes first. Outside metals each face has its own zero, its vacuum level, so a change of binding energy between faces includes that of their potentials, and spectra wouldn't show it as it stands. Members can differ in their site and coverage, and their own records have the known errors."], "members": [{"member": "SnCl2", "note": "2p3/2 of Cl in SnCl2, bonded to Sn; its sort is unchecked against measurements", "r²SCAN": 202.18, "HSE06": 202.13, "PBEsol": 202.26}, {"member": "SnCl4", "note": "2p3/2 of Cl in SnCl4, bonded to Sn; its sort is unchecked against measurements", "r²SCAN": 202.33, "HSE06": 202.31, "PBEsol": 202.37}], "agreement": {"margin": 0.1, "all methods": {"on_each_member's_sign": {"agree": 2, "disagree": 0}, "on_each_pair's_order": {"agree": 1, "disagree": 0}}, "HSE06 against r²SCAN": {"on_each_member's_sign": {"agree": 2, "disagree": 0}, "on_each_pair's_order": {"agree": 1, "disagree": 0}, "mean_difference": -0.035, "mean_absolute_difference_as_percent_of_the_mean_size": 0.0, "mean_absolute_difference_in_changes_between_members_as_percent_of_their_mean_size": 20.0}, "PBEsol against r²SCAN": {"on_each_member's_sign": {"agree": 2, "disagree": 0}, "on_each_pair's_order": {"agree": 1, "disagree": 0}, "mean_difference": 0.06, "mean_absolute_difference_as_percent_of_the_mean_size": 0.0, "mean_absolute_difference_in_changes_between_members_as_percent_of_their_mean_size": 26.7}}}, {"quantity": "shift from the substrate's own line, of a surface atom that the species has changed, in eV", "methods_and_checks": ["Plane-wave PAW DFT in VASP 6.6.1, as the difference of total energies with and without a core hole, corrected on a surface for the hole's periodic images. Each functional takes the same structure, which r²SCAN+rVV10 in our DFT code relaxed, mostly from a learned potential's proposal. Each element's binding energies are tied to one measured line, so the functionals' agreement on their size shows little, and it's their changes between members that test them. The runs have a frozen core, and on our test molecules r²SCAN's 2p shifts of Al, Si, P and S were on average 6 to 7% larger than all-electron PySCF's, by up to 0.6 eV, and some metals' were off by as large a share or more. A small shift whose initial- and final-state parts nearly cancel can be off by a larger one. A member with unlike atoms of an element gives the sort that its note names. Unless the quantity names an element, that atom can be of another element from one member to the next, as the one that binds comes first. Outside metals each face has its own zero, its vacuum level, so a change of binding energy between faces includes that of their potentials, and spectra wouldn't show it as it stands. Members can differ in their site and coverage, and their own records have the known errors."], "members": [{"member": "SnCl2", "note": "1s of surface O bonded to H and 2 Al, and to Sn of the species; its sort is unchecked against measurements", "r²SCAN": 1.89, "HSE06": 1.89, "PBEsol": 1.73}, {"member": "SnF4", "note": "1s of surface O bonded to H and Al, and to Sn of the species; its sort is unchecked against measurements", "r²SCAN": 1.69, "HSE06": 1.71, "PBEsol": 1.54}, {"member": "SnCl4", "note": "1s of surface O bonded to H and 2 Al, and to Sn of the species; the mean of 2 at 1.55 and 1 at 2.08 in r²SCAN; its sort is unchecked against measurements", "r²SCAN": 1.73, "HSE06": 1.75, "PBEsol": 1.58}, {"member": "SnBr4", "note": "1s of surface O bonded to H and Al, and to Sn of the species; its own record has a doubt; its sort is unchecked against measurements", "r²SCAN": 2.18, "HSE06": 2.2, "PBEsol": 2.01}, {"member": "Sn(OMe)4", "note": "1s of surface O bonded to H and 2 Al, and to Sn of the species; its sort is unchecked against measurements", "r²SCAN": 2.37, "HSE06": 2.42, "PBEsol": 2.19}], "agreement": {"margin": 0.1, "all methods": {"on_each_member's_sign": {"agree": 5, "disagree": 0}, "on_each_pair's_order": {"agree": 9, "disagree": 0, "too_close_to_tell": 1}}, "HSE06 against r²SCAN": {"on_each_member's_sign": {"agree": 5, "disagree": 0}, "on_each_pair's_order": {"agree": 9, "disagree": 0, "too_close_to_tell": 1}, "mean_difference": 0.022, "mean_absolute_difference_as_percent_of_the_mean_size": 1.1, "mean_absolute_difference_in_changes_between_members_as_percent_of_their_mean_size": 5.5}, "PBEsol against r²SCAN": {"on_each_member's_sign": {"agree": 5, "disagree": 0}, "on_each_pair's_order": {"agree": 9, "disagree": 0, "too_close_to_tell": 1}, "mean_difference": -0.162, "mean_absolute_difference_as_percent_of_the_mean_size": 8.2, "mean_absolute_difference_in_changes_between_members_as_percent_of_their_mean_size": 4.4}}}]}